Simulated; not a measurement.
{"formula": "Ni8Ge2Si", "space_group": "Immm", "property": "Bader charges", "method": {"name": "r²SCAN, with Bader's analysis of the density", "program": "our DFT code", "known_error": "In our tests on over 100 crystals, our DFT code's and VASP's mean charges of an element differed by 0.01 e in the median, and by about 0.3 e at most, in perchlorates, where our DFT code's match a calculation with all the electrons."}, "notes": ["Sites are numbered by element in the order of the structure's list, and are given only where an element's atoms differ by 0.05 e or more.", "A Bader charge is not an oxidation state: in a salt it's usually smaller, and in an alloy it also counts how the atoms share the space.", "Our own script averages the atoms' charges, and gives any maximum of the density on a bond between two like atoms of a non-metal or metalloid to those atoms.", "Electrons between the atoms, as in an electride, count as an atom's unless the density has a maximum there."], "values": {"mean_charges_e": {"Ni": -0.08, "Ge": 0.14, "Si": 0.4}, "charges_of_unlike_sites_e": {"Ni1": -0.05, "Ni2": -0.09, "Ni3": -0.1}, "mean_basin_volumes_Å3": {"Ni": 11.0, "Ge": 12.7, "Si": 11.1}}, "structure": {"cell": {"a": 3.633, "b": 6.412, "c": 10.706}, "sites": [["Ni", "4g", 0, 0.2838, 0], ["Ni", "4i", 0, 0, 0.1505], ["Ni", "8l", 0, 0.2376, 0.3386], ["Ge", "4j", 0.5, 0, 0.3223], ["Si", "2b", 0, 0.5, 0.5]], "relaxed_in": "r²SCAN", "starting_structure": "a calculated one from the Alexandria database"}, "ground_state": {"method": "r²SCAN", "program": "our DFT code", "energy_above_hull_meV_per_atom": 48, "magnetic_order": "none"}, "run_times": {"this_property": ["Our DFT code, r²SCAN single point with Bader charges (11 atoms, 768 k-points): 80 s on 4 vCPUs (AMD EPYC)."]}}